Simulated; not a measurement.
{"conductor": "Cu (fcc)", "boundary": "Σ17 (410)[001] symmetric tilt boundary", "disorientation_deg": 28.1, "guest": "Sc", "series": ["The resistance that guests add to the Σ17 (410)[001] symmetric tilt boundary of Cu (fcc)", "The resistance that Sc adds to conductors' grain boundaries"], "method": "Landauer transmission at zero bias between two semi-infinite perfect crystals, from plane-wave PAW DFT in our DFT code, in r²SCAN, PBEsol and LAK (the meta-GGA of Lebeda, Aschebrock and Kümmel), all on one structure. The junction's potential comes from a slab of 111 atoms, with about 15 Å or more of each crystal, k-points that span 38 Å or more, a Gaussian smearing of 0.1 eV and no search for lower electronic states. Each crystal's potential comes from a bulk run of its own. The plane waves fade out smoothly around 450 eV in r²SCAN, 360 eV in PBEsol and 570 eV in LAK. The conductance per area, G, is averaged over the electrons' energies at 300 K, with the atoms at rest, and is summed over 1,353 inequivalent k-points in r²SCAN, which the program refined. With G₁ and G₂ the perfect crystals' ballistic conductances, the specific resistance is 1/G − (1/G₁ + 1/G₂)/2, a formula that takes the arriving electrons' directions to be randomised. 1 fΩ m² is 10⁻¹⁵ Ω m². Those sizes and methods are of the cell with 3.79 guests per nm². The clean boundary has the same cutoffs, in its own repeat.", "structure_found_by": "The clean boundary is flat, ordered and at 0 K. 1,750 trials on interatomic potentials, ranked by the learned potential PET-MAD, proposed its forms. r²SCAN relaxed the best in a periodic bicrystal, whose boundaries are about 12 Å apart, and this is the lowest that ended soundly, or the simplest that ties with it. It was then set between two perfect crystals at r²SCAN's lattice, which were held at the offset of that bicrystal's grains, and r²SCAN relaxed the 18 Å between them again, in a slab with about 7 Å or more of each. At 1.26 guests per nm², a learned potential proposed the guest's sites, r²SCAN relaxed 7 of them, and the lowest sound one was taken. Each denser cell starts from that site in a smaller repeat, with no new search, so it needn't be the lowest form at its coverage, and whether it would form wasn't calculated. Every cell was relaxed as a bicrystal with guests at one of its two boundaries, whose grains could part and slide, and then between perfect crystals as the clean one was. The guests are an ordered array, and not a random one. The dilute guest had no moment over 0.1 μB, so no cell has spin.", "tests": "On 15 ordered grain boundaries in 11 conductors, 25 Å of each crystal in the slab changed the resistance by at most 0.5%. Relaxing a region about 10 Å thicker around each of those boundaries changed its resistance by at most 2%. As a second code, SIESTA with TBtrans repeated 200 of our smaller ordered boundaries in PBEsol, on the same structures and by the same formula. Of those, 95 had a guest, and 183 were drawn at random. It gave no result on 2 more. Our DFT code's whole resistance differed from SIESTA's by a median 1.3%, and by at most 20%. In seven null tests, in which the guest was the host's own atom in a shaken supercell, the resistance came within 1.5% of the clean boundary's, and our margin for a real change is twice that. Without the refined run, what the guests add in the main method moved by a median 0.2% of the clean boundary's resistance, and by at most 3%, in 51 cells of 19 cases. A null test at copper's coherent twin was then 3.6% off, so without that run the margin is 7% at a boundary that reflects under a tenth.", "lab_check": "We found no usable measurement of what a known amount of an impurity adds to a boundary's resistance. On elemental metals' clean boundaries this method missed its lab check, as in earlier studies, since real polycrystals resisted up to several times as much.", "the_dilute_site": {"about": "In r²SCAN, PBEsol and RPBE, on r²SCAN's structures, scaled to each method's lattice, at a fixed length and at 0 K. A negative energy favours the boundary over the guest's lowest site in the bulk. In 20 tests, twice the area moved such an energy by about 0.04 eV on average (3 to 6% of the mean size), and by 0.2 eV at most. The lab check above isn't of these energies.", "sort": "in place of Cu", "distance_from_the_boundary's_plane_A": 0.0, "segregation_energy_eV": {"r²SCAN": -1.51, "PBEsol": -1.49, "RPBE": -1.27}}, "by_coverage": [{"guests_per_nm2": 1.26, "guests'_spacing_along_their_rows_and_between_those_A": [9.1, 8.7], "doubts": ["Some of these results are doubtful; see the notes after them."], "results": {"r²SCAN": {"specific_resistance_fOhm_m2": 0.205, "conductance_per_fOhm_m2": 0.9208, "perfect_crystal's_ballistic_conductance_per_fOhm_m2": 1.14, "percent_of_channels_reflected": 18.9, "program's_estimate_of_the_k_sum's_error_in_the_conductance_percent": 0.4}, "PBEsol": {"specific_resistance_fOhm_m2": 0.207, "conductance_per_fOhm_m2": 0.921, "perfect_crystal's_ballistic_conductance_per_fOhm_m2": 1.14, "percent_of_channels_reflected": 19.1, "program's_estimate_of_the_k_sum's_error_in_the_conductance_percent": 0.4}, "LAK": {"specific_resistance_fOhm_m2": 0.208, "conductance_per_fOhm_m2": 0.9164, "perfect_crystal's_ballistic_conductance_per_fOhm_m2": 1.13, "percent_of_channels_reflected": 19.1, "program's_estimate_of_the_k_sum's_error_in_the_conductance_percent": 0.5}}, "clean_boundary's_specific_resistance_fOhm_m2": {"r²SCAN": 0.129, "PBEsol": 0.128, "LAK": 0.133}, "added_resistance_fOhm_m2": {"r²SCAN": 0.076, "PBEsol": 0.079, "LAK": 0.075}, "added_as_percent_of_the_clean": {"r²SCAN": 59, "PBEsol": 62, "LAK": 57}, "agreement": "All 3 methods with a value have it raise the resistance, by 57% to 62%.", "in_r²SCAN": {"guest's_neighbours_within_1.25_times_its_shortest_bonds_A": {"Cu": [2.71, 2.71, 2.73, 2.73, 2.73, 2.73, 2.9, 2.9, 2.95, 2.95, 2.95, 2.95, 2.95, 2.95]}, "widening_over_the_clean_boundary_A": 0.07, "grains'_slide_from_the_start_A": 0.0, "largest_change_in_a_distance_under_3.5_A_from_the_start_A": 0.03, "guest's_Bader_charge_e": 1.63}, "notes_on_the_results": {"doubts": ["In r²SCAN and PBEsol and LAK this cell or the clean one lacks the second, refined self-consistent run, so their difference is less sure."]}}, {"guests_per_nm2": 3.79, "guests'_spacing_along_their_rows_and_between_those_A": [3.6, 7.4], "doubts": ["Some of these results are doubtful; see the notes after them."], "results": {"r²SCAN": {"specific_resistance_fOhm_m2": 0.25, "conductance_per_fOhm_m2": 0.8854, "perfect_crystal's_ballistic_conductance_per_fOhm_m2": 1.14, "percent_of_channels_reflected": 22.1, "program's_estimate_of_the_k_sum's_error_in_the_conductance_percent": 0.4}, "PBEsol": {"specific_resistance_fOhm_m2": 0.254, "conductance_per_fOhm_m2": 0.8837, "perfect_crystal's_ballistic_conductance_per_fOhm_m2": 1.14, "percent_of_channels_reflected": 22.5, "program's_estimate_of_the_k_sum's_error_in_the_conductance_percent": 0.4}, "LAK": {"specific_resistance_fOhm_m2": 0.251, "conductance_per_fOhm_m2": 0.8825, "perfect_crystal's_ballistic_conductance_per_fOhm_m2": 1.13, "percent_of_channels_reflected": 22.1, "program's_estimate_of_the_k_sum's_error_in_the_conductance_percent": 0.4}}, "clean_boundary's_specific_resistance_fOhm_m2": {"r²SCAN": 0.129, "PBEsol": 0.128, "LAK": 0.133}, "added_resistance_fOhm_m2": {"r²SCAN": 0.12, "PBEsol": 0.126, "LAK": 0.118}, "added_as_percent_of_the_clean": {"r²SCAN": 93, "PBEsol": 99, "LAK": 88}, "agreement": "All 3 methods with a value have it raise the resistance, by 88% to 99%.", "in_r²SCAN": {"guest's_neighbours_within_1.25_times_its_shortest_bonds_A": {"Cu": [2.7, 2.7, 2.72, 2.72, 2.72, 2.72, 2.94, 2.94, 2.94, 2.94, 2.94, 2.94, 3.05, 3.05]}, "widening_over_the_clean_boundary_A": 0.18, "grains'_slide_from_the_start_A": 0.01, "largest_change_in_a_distance_under_3.5_A_from_the_start_A": 0.18, "guest's_Bader_charge_e": 1.63}, "notes_on_the_results": {"doubts": ["In r²SCAN and PBEsol and LAK this cell or the clean one lacks the second, refined self-consistent run, so their difference is less sure."]}}], "the_boundary": {"about": "In r²SCAN, for the clean boundary in the periodic bicrystal. A bond joins atoms within 3.05 Å. An atom is disturbed if its neighbours lie, as a root mean square, over a tenth of the shortest bond from their places in either grain.", "lattice_constants_A": [3.576, 3.576, 3.576], "energy_J_m2": 0.984, "excess_volume_A3_per_A2": 0.25, "repeat's_area_A2": 26.4, "the_boundary's_plane_is": "a mirror", "disturbed_atoms_per_nm2": 26.6, "net_bonds_missing_per_nm2": 11.4, "shortest_distances_A": {"bicrystal": {"Cu–Cu": 2.31}, "bulk": {"Cu–Cu": 2.53}}}, "structure_at_3.79_guests_per_nm2": {"guest's_place_among_the_atoms_between_counted_from_0": 21, "repeat_in_the_plane_A": [[3.5757, 0.0, 0.0], [-1.7878, 7.3714, 0.0]], "lower_crystal": {"fills_the_heights_below_A": 2.961, "vectors_A": [[-3.5757, 0.0, 0.0], [-1.7878, -7.3714, 0.0], [-1.7878, -1.7344, 0.4336]], "atoms_A": [["Cu", 0.002, 4.554, 5.78]]}, "atoms_between_A": [["Cu", 0.003, 0.216, 3.184], ["Cu", 0.003, 5.854, 3.615], ["Cu", 1.79, 4.125, 4.048], ["Cu", 0.003, 2.393, 4.473], ["Cu", 1.79, 0.654, 4.913], ["Cu", 1.79, 6.288, 5.36], ["Cu", 0.003, 4.555, 5.792], ["Cu", 1.79, 2.823, 6.212], ["Cu", 0.003, 1.1, 6.638], ["Cu", 0.003, 6.724, 7.081], ["Cu", 1.79, 4.965, 7.538], ["Cu", 0.003, 3.25, 7.967], ["Cu", 1.79, 1.555, 8.382], ["Cu", 1.79, 7.182, 8.767], ["Cu", 0.003, 5.383, 9.244], ["Cu", 1.79, 3.674, 9.813], ["Cu", 0.003, 2.02, 10.16], ["Cu", 1.79, 0.228, 10.47], ["Cu", 1.791, 5.89, 10.851], ["Cu", 1.79, 2.218, 12.078], ["Cu", 0.003, 0.547, 12.078], ["Sc", 0.003, 4.247, 12.079], ["Cu", 1.79, 5.89, 13.307], ["Cu", 1.791, 0.229, 13.687], ["Cu", 0.003, 2.02, 13.997], ["Cu", 1.79, 3.674, 14.344], ["Cu", 0.003, 5.383, 14.912], ["Cu", 1.791, 7.182, 15.39], ["Cu", 1.791, 1.555, 15.775], ["Cu", 0.003, 3.251, 16.19], ["Cu", 1.791, 4.965, 16.618], ["Cu", 0.003, 6.724, 17.075], ["Cu", 0.003, 1.1, 17.518], ["Cu", 1.791, 2.824, 17.945], ["Cu", 0.003, 4.555, 18.365], ["Cu", 1.791, 6.288, 18.796], ["Cu", 1.791, 0.655, 19.244], ["Cu", 0.003, 2.394, 19.683], ["Cu", 1.791, 4.125, 20.108], ["Cu", 0.003, 5.855, 20.542], ["Cu", 0.003, 0.217, 20.972]], "upper_crystal": {"fills_the_heights_above_A": 21.195, "vectors_A": [[3.5757, 0.0, 0.0], [1.7878, 7.3714, 0.0], [1.7878, 1.7344, 0.4336]], "atoms_A": [["Cu", 0.003, 4.554, 18.377]]}}, "run_times": ["r²SCAN relaxation between two leads, in our DFT code (73 atoms): 11 s on one H200.", "r²SCAN relaxation of a bicrystal and its third vector, in our DFT code, 2 runs (162 atoms): 42 to 170 s each on 32 vCPUs (AMD EPYC).", "r²SCAN relaxation between two leads, in our DFT code, 2 runs (73 to 219 atoms): 76 to 247 s each on 32 vCPUs (AMD EPYC).", "r²SCAN transmission in our DFT code, 2 runs (111 to 333 atoms): 91 to 615 s each on one H100.", "PBEsol transmission in our DFT code, 2 runs (111 to 333 atoms): 68 to 493 s each on one H100.", "LAK transmission in our DFT code, 2 runs (111 to 333 atoms): 75 to 731 s each on one H100.", "r²SCAN relaxation of a bicrystal and its third vector, in our DFT code, 2 runs (54 atoms): 29 to 65 s each on 16 vCPUs (AMD EPYC 9755, Intel Xeon 6975P-C).", "r²SCAN transmission in our DFT code (111 atoms): 2,841 s on 32 vCPUs (Intel Xeon).", "PBEsol transmission in our DFT code (111 atoms): 1,115 s on 32 vCPUs (AMD EPYC).", "LAK transmission in our DFT code (111 atoms): 1,358 s on 32 vCPUs (AMD EPYC)."]}